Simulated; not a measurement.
{"formula": "Mn2Fe2NiIrAl2", "space_group": "P-4m2", "property": "Mössbauer parameters", "of": {"nucleus": "193Ir"}, "method": {"name": "r²SCAN", "program": "dft", "known_error": "These runs use the DFT code's usual PAW data, as the ground state did."}, "notes": ["The hyperfine field rests on the calculated magnetic order, leaves out its orbital and dipolar parts, which can be as large, and isn't given as a value. It has hardly been tested at this nucleus, and may be several times off.", "Spin–orbit coupling is left out, which can move the gradients at and beside Ir. In our tests it moved some heavy elements' by next to nothing, and Bi's in Bi₂Se₃ by over half.", "The gradients are those of the magnetic state, whose order, uneven filling of the orbitals or slight distortion can give a site a gradient or an asymmetry that the structure's symmetry forbids.", "Where the asymmetry is near 1, the signs and Vzz's axis say little.", "The remaining notes are on the crystal's structure and ground state.", "r²SCAN puts the magnetic metals Cr, Fe and Co too low in energy beside many of their compounds, so one that has been made can seem unstable, most of all where that element is among its competing phases.", "r²SCAN can give a metal moments that are too large, or that the real one lacks, and can choose the wrong order."], "caution": "The crystal's structure or ground state is in some doubt; see the notes after the results.", "structure": {"cell": {"a": 4.066, "c": 6.069}, "sites": [["Mn", "2g", 0, 0.5, 0.2336], ["Fe", "1a", 0, 0, 0], ["Fe", "1c", 0.5, 0.5, 0.5], ["Ni", "1b", 0.5, 0.5, 0], ["Ir", "1d", 0, 0, 0.5], ["Al", "2g", 0, 0.5, 0.7671]], "relaxed_in": "r²SCAN", "starting_structure": "a calculated one from the Open Quantum Materials Database"}, "values": {"sites": {"Ir": {"isomer_shift_mm_per_s": 0.51, "quadrupole_splitting_mm_per_s": -0.75, "Vzz_1e21_V_per_m2": -4.39, "asymmetry": 0.84, "Vzz_axis": "at right angles to c", "contact_hyperfine_field_T": null}}}, "ground_state": {"method": "r²SCAN", "program": "dft", "energy_above_hull_meV_per_atom": 95, "magnetic_order": "antiferromagnetic"}, "notes_on_the_results": {"notes": ["The parameters are for atoms at rest. Velocities are for the γ ray of 73 keV. The splitting has the sign of eQVzz, for the ground level's tabulated quadrupole moment Q of +751 mb (Stone, IAEA, INDC(NDS)-0833, 2021).", "At Ir the calculation gives a contact hyperfine field of size 17.3 T.", "By Löwdin's projections in the DFT code, Ir's d orbitals hold 8.17 electrons, and dxy + dx²−y² − (dxz + dyz)/2 − dz² is −0.03, with z along the axis of Vzz. These counts move charge from anions to cations, so they compare only between sites with like neighbours, and to about 0.03 electron. A positive imbalance makes Vzz more positive, but uneven p orbitals, which aren't counted, often outweigh it.", "The isomer shift is against Ir metal, from the density at the nucleus by a straight line that is fitted to the measured shifts of 7 sites. So few sites make the known error itself unsure, and five of them are complex ions, which we calculated in salts of our own choice.", "The remaining notes are on the crystal's structure and ground state.", "In its magnetic order, a distortion strains the crystal by up to 0.4% and shifts atoms by up to 0.03 Å, which is averaged out in the structure that is given."]}, "run_times": {"this_property": ["r²SCAN single point with electric field gradients (16 atoms, 968 k-points, spin-polarised): 2.4 min on 16 vCPUs (Intel Xeon).", "r²SCAN single point with electric field gradients on a coarser k-mesh as a check (16 atoms, 432 k-points, spin-polarised): 2.8 min on 4 vCPUs (Intel Xeon).", "r²SCAN single point (16 atoms, 432 k-points, spin-polarised): 75 s on 16 vCPUs (AMD EPYC).", "Together these used 69 vCPU-minutes."]}}